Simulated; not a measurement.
{"formula": "Ti2V4Fe3C3", "space_group": "C2/c", "property": "orbital make-up of the electronic states", "method": {"name": "r²SCAN, with Löwdin's projections of the states", "program": "our DFT code", "known_error": "In our tests on 61 crystals, our DFT code and VASP agreed within 0.05 eV on a centre and 1 point on a share nine times in ten, but another choice of orbitals often changes a share by 10 to 60% of itself, and typically moves a centre by 0.1 eV, or by 0.3 for an early metal's d and 0.7 for a metal's p."}, "notes": ["Our DFT code projects the states on free atoms' orbitals, made orthogonal by Löwdin's method, and our own script averages over energy, so counts and shares are approximate.", "A shell's centre is the mean energy of the middle 80% of its filled states, over all its element's atoms, and its marks are the means around their 10% and 90% points. Its count includes its share of the bonds, so a formally empty shell has one too.", "Energies are from the Fermi level, and states are counted down to −12 eV, or −17 for Ti 3d, V 3d and C 2p. A shell may have gaps between its marks, so its centre is a mean and needn't be a level. Weight in a distant band can pull a mark far out, and the centre too.", "Densities of states are of both spins, and are converged to about 5%, except beside narrow peaks and in dips. Those at the Fermi level are averaged over about 0.1 eV, so beside a steep edge they take in its tail.", "The rest of the states lies in shells that aren't named, such as most elements' outer s, or in no orbital, as between the atoms. Most metals' empty p shells aren't projected on, so their neighbours' counts and shares take in part of that weight.", "The remaining notes are on the crystal's structure and ground state.", "r²SCAN puts the magnetic metals Cr, Fe and Co too low in energy beside many of their compounds, so one that has been made can seem unstable, most of all where that element is among its competing phases.", "r²SCAN can give a metal moments that are too large, or that the real one lacks, and can choose the wrong order."], "caution": "The crystal's structure or ground state is in some doubt; see the notes after the results.", "structure": {"cell": {"a": 8.719, "b": 5.027, "c": 13.041, "beta": 103.28}, "sites": [["Ti", "8f", 0.044, 0.0821, 0.8896], ["V", "8f", 0.1114, 0.4109, 0.0839], ["V", "8f", 0.2246, 0.4185, 0.4161], ["Fe", "4e", 0, 0.4269, 0.25], ["Fe", "8f", 0.2439, 0.1592, 0.25], ["C", "4c", 0.25, 0.25, 0], ["C", "8f", 0.0828, 0.2482, 0.4999]], "relaxed_in": "r²SCAN", "starting_structure": "a calculated one from the Open Quantum Materials Database"}, "values": {"filled_shells": {"Ti 3d": {"electrons_per_atom": 2.8, "centre_eV": -2.31, "lower_mark_eV": -6.1, "upper_mark_eV": -0.4}, "V 3d": {"electrons_per_atom": 3.9, "centre_eV": -2.65, "lower_mark_eV": -6.2, "upper_mark_eV": -0.5}, "Fe 3d": {"electrons_per_atom": 6.7, "centre_eV": -2.59, "lower_mark_eV": -4.1, "upper_mark_eV": -0.9}, "C 2p": {"electrons_per_atom": 3.3, "centre_eV": -4.31, "lower_mark_eV": -5.9, "upper_mark_eV": -2.6}}, "states_at_the_fermi_level_per_eV_per_atom": 0.56, "mean_states_per_eV_per_atom_in_ranges_from_the_fermi_level": {"−1.5 to 0 eV": 0.77, "−0.3 to 0 eV": 0.57, "0 to 0.3 eV": 0.59, "0 to 1.5 eV": 0.8}, "shares_at_the_fermi_level_percent": {"V 3d": 41, "Fe 3d": 24, "Ti 3d": 20, "C 2p": 3, "the rest": 11}, "states_at_the_fermi_level_per_eV_per_atom_of_its_element": {"Ti 3d": 0.69, "V 3d": 0.69, "Fe 3d": 0.54, "C 2p": 0.071}}, "ground_state": {"method": "r²SCAN", "program": "our DFT code", "energy_above_hull_meV_per_atom": 106, "magnetic_order": "ferromagnetic", "kind_of_order_is_decided_in_this_method": false}, "notes_on_the_results": {"notes": ["Within 1.5 eV of the Fermi level the density of states, per eV and atom and averaged over about 0.1 eV, is highest (1.11) at −1.35 eV. Within 1.5 eV of the Fermi level it is lowest (0.53) at −0.20 eV.", "The remaining notes are on the crystal's structure and ground state.", "The magnetic order is undecided, since the lowest states are too close to rank with confidence."]}, "run_times": {"this_property": ["Our DFT code, r²SCAN single point with density of states (24 atoms, 9×9×9 k-mesh, 16×16×16 k-mesh for the density of states, spin-polarised): 15 min on 16 vCPUs (Intel Xeon)."]}}